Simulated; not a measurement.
{"formula": "Mo2Se3S", "space_group": "P3m1", "property": "lattice thermal conductivity", "of": {"temperature_K": 600}, "method": {"name": "the phonons' Boltzmann equation with three-phonon, four-phonon and isotope scattering, and wave-like tunnelling between branches, on forces from r²SCAN+rVV10", "program": "The DFT code, phono3py 4.13 and FourPhonon 1.3, with our own scripts for the force constants", "known_error": "In our test of r²SCAN+rVV10 near 300 K on 14 crystals of layers or chains, and none of molecules, it was typically a factor of 1.4 from the measured value, and mostly too high."}, "notes": ["Se and S are ordered here on sites with like surroundings, over which a real sample may mix them at random. The conductivity is the ordered model's. Scattering by disorder is left out, so the disordered alloy's may be several times lower, above all where it mixes unlike masses.", "The conductivity is a mean over directions, for the perfect lattice as it is at 0 K, whether or not that survives to this temperature.", "The force constants were fitted to the forces in 186 randomly displaced supercells, with Born charges found by perturbation theory with r²SCAN.", "Across weak bonds the value is the least sure: in three layered crystals, other random supercells moved it by 11 to 24%, and the ratio of the best direction to the worst by up to 37%.", "The strongest bonds set the cubic forces' share, which says little of a loosely held atom.", "The carriers' medians are weighted by the heat that each mode carries, and that of the free path needn't be the product of the other two. These medians follow whichever modes still carry the heat, so more scattering can raise them.", "The carriers' speed along a direction is only its part that way, and the figures that name no direction are of the mean.", "Branches are counted from the lowest at each wavevector.", "The phonons' mesh has 2,205 wavevectors, and a listed mode's share of the heat is that of all its equivalent wavevectors together. The modes nearest Γ also stand for the longer waves that the mesh misses, so their shares, and those of the lowest frequencies, depend on the mesh.", "The grains' walls are taken to scatter every phonon.", "Wavevectors q are in the reciprocal axes of the conventional cell."], "caution": "The crystal's structure or ground state is in some doubt; see the notes after the results.", "structure": {"cell": {"a": 3.271, "c": 12.923}, "sites": [["Mo", "1a", 0, 0, 0], ["Mo", "1b", "1/3", "2/3", 0.4902], ["Se", "1a", 0, 0, 0.361], ["Se", "1a", 0, 0, 0.6193], ["Se", "1b", "1/3", "2/3", 0.8699], ["S", "1b", "1/3", "2/3", 0.117]], "relaxed_in": "r²SCAN+rVV10", "starting_structure": "a calculated one from the Open Quantum Materials Database"}, "values": {"conductivity_W_per_m_K": 19, "conductivity_by_axis_W_per_m_K": {"a": 28, "b": 28, "c": 0.79}, "isotopically_pure_conductivity_W_per_m_K": 20, "conductivity_in_100_nm_grains_W_per_m_K": 11, "lattice_thermal_diffusivity_mm2_per_s": 9.4, "isochoric_heat_capacity_MJ_per_m3_K": 2.02, "heat_carriers": {"median_free_path_nm": 62, "median_speed_km_per_s": 3.0, "median_lifetime_ps": 15, "percent_of_heat_capacity_that_carries_half_the_heat": 3.3}, "heat_carriers_along_the_best_direction": {"median_speed_km_per_s": 2.7, "median_lifetime_ps": 15, "percent_of_heat_capacity_that_carries_half_the_heat": 2.2}, "heat_carriers_along_the_worst_direction": {"median_speed_km_per_s": 1.5, "median_lifetime_ps": 40, "percent_of_heat_capacity_that_carries_half_the_heat": 0.07}, "frequency_below_which_heat_is_carried_cm-1": {"50%": 78, "90%": 139}, "percent_of_heat_by_frequency_cm-1": {"0 to 20": 3, "20 to 40": 20, "40 to 60": 15, "60 to 80": 15, "80 to 100": 16, "100 to 120": 12, "120 to 140": 11, "140 to 160": 4, "over 160": 5}, "percent_of_heat_by_branch": {"1": 15, "2": 16, "3": 17, "4": 18, "5": 16, "6": 16, "7 to 18": 3}, "modes_that_carry_the_most_heat": [{"branch": 3, "at": "q = (1/21, 0, 0)", "equivalent_wavevectors": 6, "frequency_cm-1": 31, "speed_km_per_s": 5.4, "lifetime_ps": 120, "percent_of_heat": 4.1}, {"branch": 4, "at": "q = (0, 1/21, 1/5)", "equivalent_wavevectors": 6, "frequency_cm-1": 32, "speed_km_per_s": 5.2, "lifetime_ps": 91, "percent_of_heat": 2.4}, {"branch": 4, "at": "q = (1/21, 0, 1/5)", "equivalent_wavevectors": 6, "frequency_cm-1": 32, "speed_km_per_s": 5.2, "lifetime_ps": 90, "percent_of_heat": 2.3}, {"branch": 5, "at": "q = (1/21, 1/21, 1/5)", "equivalent_wavevectors": 12, "frequency_cm-1": 53, "speed_km_per_s": 4.9, "lifetime_ps": 42, "percent_of_heat": 1.6}, {"branch": 2, "at": "q = (1/21, 0, 0)", "equivalent_wavevectors": 6, "frequency_cm-1": 19, "speed_km_per_s": 3.4, "lifetime_ps": 110, "percent_of_heat": 1.4}, {"branch": 5, "at": "q = (1/21, 1/21, 2/5)", "equivalent_wavevectors": 12, "frequency_cm-1": 54, "speed_km_per_s": 4.7, "lifetime_ps": 34, "percent_of_heat": 1.1}, {"branch": 5, "at": "q = (1/21, 1/21, 0)", "equivalent_wavevectors": 6, "frequency_cm-1": 53, "speed_km_per_s": 5.0, "lifetime_ps": 38, "percent_of_heat": 0.8}, {"branch": 6, "at": "q = (1/21, 1/21, 2/5)", "equivalent_wavevectors": 12, "frequency_cm-1": 59, "speed_km_per_s": 5.0, "lifetime_ps": 23, "percent_of_heat": 0.8}], "heat_capacity_weighted_anharmonic_linewidth_percent_of_frequency": 0.6, "cubic_forces_at_classical_thermal_displacements_percent_of_harmonic": 17, "four_phonon_percent_of_heat_carrying_phonons_scattering": 4, "tunnelling_percent_of_conductivity": 0}, "ground_state": {"method": "r²SCAN+rVV10", "program": "dft", "energy_above_hull_meV_per_atom": 7, "magnetic_order": "none"}, "notes_on_the_results": {"notes": ["The conductivity would be 6% higher without four-phonon scattering, and 19% lower in the relaxation-time approximation.", "Our own correction for the longest sound waves, which phono3py's mesh samples poorly, gives 5% of the conductivity.", "A separate calculation of its harmonic spectrum, by frozen waves, found no imaginary mode at its own wavevectors.", "The remaining notes are on the crystal's structure and ground state.", "At its size, the gap in r²SCAN+rVV10 is typically 20 to 40% too narrow, by our tests, and can be under half the real one."]}, "run_times": {"this_property": ["Drawing of randomly displaced supercells: 1 s on 4 vCPUs (Intel Xeon).", "r²SCAN+rVV10 single point, 130 runs: from 6 s (24 atoms, 18 k-points) to 53 s (30 atoms, 12 k-points) on 16 vCPUs, summing to 24 min.", "r²SCAN+rVV10 single point, 60 runs: from 12 s (18 atoms, 20 k-points) to 23 s (24 atoms, 15 k-points) on 4 vCPUs (AMD EPYC), summing to 16 min.", "r²SCAN DFPT permittivity and Born charges with their ground state (6 atoms, 225 k-points, 225-point k-mesh for the density and further k-points of its own for the field's response): 12 s on 16 vCPUs (AMD EPYC).", "phono3py and FourPhonon, phonon Boltzmann transport with three-phonon scattering and randomly sampled four-phonon processes, after a fit of force constants to given forces (6 atoms, 2,205 three-phonon q-points): 4.7 min on 16 vCPUs (Intel Xeon).", "Together these used 8.9 vCPU-hours."]}}